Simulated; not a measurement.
{"formula": "Pd8Al21", "space_group": "I4_1/a", "property": "Bader charges", "method": {"name": "r²SCAN, with Bader's analysis of the density", "program": "our DFT code", "known_error": "In our tests on over 100 crystals, our DFT code's and VASP's mean charges of an element differed by 0.01 e in the median, and by about 0.3 e at most, in perchlorates, where our DFT code's match a calculation with all the electrons."}, "notes": ["Sites are numbered by element in the order of the structure's list, and are given only where an element's atoms differ by 0.05 e or more.", "A Bader charge is not an oxidation state: in a salt it's usually smaller, and in an alloy it also counts how the atoms share the space.", "Our own script averages the atoms' charges, and gives any maximum of the density on a bond between two like atoms of a non-metal or metalloid to those atoms.", "Electrons between the atoms, as in an electride, count as an atom's unless the density has a maximum there."], "values": {"mean_charges_e": {"Pd": -3.55, "Al": 1.35}, "charges_of_unlike_sites_e": {"Pd1": -3.4, "Pd2": -3.71, "Al1": 1.46, "Al2": 1.55, "Al3": 0.87, "Al4": 1.36, "Al5": 1.51, "Al6": 1.45}, "mean_basin_volumes_Å3": {"Pd": 31.0, "Al": 9.6}}, "structure": {"origin_choice": 2, "cell": {"a": 12.979, "c": 10.683}, "sites": [["Pd", "16f", 0.0933, 0.1195, 0.9694], ["Pd", "16f", 0.0999, 0.4635, 0.6688], ["Al", "4a", 0, 0.25, 0.125], ["Al", "16f", 0.0089, 0.4679, 0.145], ["Al", "16f", 0.054, 0.1608, 0.7249], ["Al", "16f", 0.0712, 0.1565, 0.3524], ["Al", "16f", 0.0865, 0.498, 0.4266], ["Al", "16f", 0.2104, 0.0319, 0.1492]], "relaxed_in": "r²SCAN", "starting_structure": "a calculated one from the Materials Project"}, "ground_state": {"method": "r²SCAN", "program": "our DFT code", "energy_above_hull_meV_per_atom": 0, "magnetic_order": "none"}, "run_times": {"this_property": ["Our DFT code, r²SCAN single point with Bader charges (58 atoms, 96 k-points): 55 s on 16 vCPUs (AMD EPYC)."]}}